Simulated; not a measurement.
{"step": "SiBr3Cl* → SiBr3* + Cl*", "face": "HfSi(210)", "about": "Part of a network of reactions for the thermal atomic layer deposition of HfSi on itself. The slab was cut from the crystal at rev-vdW-DF2's lattice (a = 6.878, b = 3.778, c = 5.234 Å), and is 6.0 Å thick, with its lowest 42% of atoms held and Si outermost. In rev-vdW-DF2 it had the lowest surface energy of 39 endings of 9 low-index faces that aren't polar, each in its smallest cell, at chemical potentials midway between those of the film's equilibria with its two neighbouring solids. In rev-vdW-DF2's tests of this slab with Cl, CO and an adatom, a finer k-mesh than the energies' moved an energy of adsorption by up to 0.004 eV (0.2%), a wider cell (where the site was the same) by 0.009 eV (0.5%), and more held layers by 0.07 eV (4.1%), where the percentages are of those energies' mean size.", "method": "Plane-wave PAW DFT in our DFT code. rev-vdW-DF2 made the structures and vibrations, from starts that learned potentials proposed, and r²SCAN+rVV10, optB88-vdW and RPBE are single points on those structures. optB88-vdW is close kin to rev-vdW-DF2, so their agreement shows little, and RPBE has no dispersion, so it binds large fragments too weakly. A star marks what is adsorbed. Each fragment is alone in its cell on a clean face, where a film that grows is crowded and rough. Energies are electronic, with no zero-point energy unless they say so. The slab is Hf24Si24, with its lowest 20 atoms held, in a cell of 1.07 nm² by 25 Å, with a dipole correction. Its k-mesh is 2×2 shifted for structures and 3×3 for energies, which are extrapolated from a Gaussian smearing of 0.2 eV. Each energy had a search for lower electronic states. rev-vdW-DF2's also tested for a magnet, and the other methods have spin only where it found one. Wavenumbers are with the slab held still, so by the reduced mass the stretch of a bond to one of its atoms is too low, by up to about half where that atom is much the lighter. Reactants and products are each at their lowest found, and apart, from runs that aren't among those timed here. For a metal complex that any cycle doses, a whole silane, H2, O2, O3 and N2O, that is only among the forms in which it lands from the gas. Free molecules and solids were relaxed in rev-vdW-DF2 too, in cells and meshes of their own, and each method has one cutoff for them and the slab. Atoms count as bonded within 1.22 times the sum of their covalent radii plus 0.1 Å, and hollows of different stacking aren't told apart.", "search": "The learned potential PET-MAD began 36 scans and 80 guesses with the bonds half made, and refined the lowest. Another learned potential climbed from 32 copies of the lowest tops. DFT tried 3 of the lowest paths, and a lower one may exist. Moves between sites and conformers are taken to be faster than the step. One calculator jumped between all these structures, which is the likely cause of any warning on its trajectory's energy.", "known_errors": ["Against 15 barriers of small molecules on Ru, Rh, Ir and NiAl, derived from measurements (three are those of functionals that match molecular beams, one of them RPBE), the mean absolute error was 0.41 eV (46% of the mean size) in rev-vdW-DF2, 0.50 (55%) in r²SCAN+rVV10, 0.35 (39%) in optB88-vdW and 0.16 (18%) in RPBE. On average rev-vdW-DF2 put the 7 from the gas 0.56 eV (77%) too low, the 5 splittings on the surface 0.29 eV (31%) too low and the 3 recombinations 0.28 eV (22%) too high. In rev-vdW-DF2, 29 differences between them of over 0.2 eV (0.87 on average) were 58% off, and 86% had the right sign. So rev-vdW-DF2 missed our pass mark (0.2 eV and 25%, with differences under 50% off and 85% right in sign). RPBE met it. Trends between faces are barely tested. No measured case had a halogen, a precursor or a large ligand, or was on Mo or a silicide.", "A random 162 steps were searched again on PET-MAD alone, about three times as hard and from another seed. In rev-vdW-DF2 its top was over 0.1 eV lower (about 14% of a typical barrier) in 24, and that much higher in 11. Only 10 of the lower ones were converged saddles that lead to the products, and those were at most 0.5 eV lower.", "As a test of the program alone, VASP made r²SCAN+rVV10 single points on the same structures for 1099 steps of smaller fragments without spin. Its barriers differed from our DFT code's by a mean 0.004 eV (0.6% of their mean size), and by at most 0.03."], "outcome": "On the lowest proposed path DFT couldn't converge this step's saddle, so the barrier is only an estimate, which may be too high or too low. The top is no stationary point: DFT relaxed it with its reacting coordinates held where PET-MAD's path was highest, and with springs on any other bond within the adsorbate that was about to part. ", "reaction_energy_eV": {"rev-vdW-DF2": -2.38, "r²SCAN+rVV10": -2.33, "optB88-vdW": -2.41, "RPBE": -2.07, "range": "0.34 eV, 15% of their mean size (0.08 eV without RPBE)", "signs": "agree"}, "in_rev-vdW-DF2": {"apart": {"SiBr3Cl*": "Br to 1 Hf (×2)", "SiBr3*": "Si to 1 Hf; Br to 1 Hf (×2)", "Cl*": "Cl to 1 Hf"}, "at_the_top": {"bonds_to_the_slab_Å": {"Br3–Hf(s)": [2.84], "Br4–Hf(s)": [3.19]}, "own_bonds_Å": {"Cl1–Si2": 2.06, "Si2–Br3": 2.3, "Si2–Br4": 2.25, "Si2–Br5": 2.21}, "bader_charge_e": -0.2, "bader_charges_e": {"Cl1": -0.71, "Si2": 2.39, "Br3": -0.62, "Br4": -0.64, "Br5": -0.62}, "work_function_eV": {"clean": 4.4, "with_it": 4.11}, "d_band_centre_of_the_bonded_atoms_when_clean_eV": 1.42, "largest_move_of_a_slab_atom_Å": 0.07, "wavenumbers_cm-1": "20 21 30 37 46 70 90 97 129 137 142 207 402 453 534", "structure_Å": "Cl1 0.00 0.00 5.37; Si2 0.32 0.79 3.50; Br3 -1.72 0.79 2.45; Br4 1.71 -0.56 2.35; Br5 1.11 2.85 3.70; Hf(s) -1.44 1.02 -0.37; Hf(s) 1.57 -0.36 -0.83"}}, "notes": ["SiBr3Cl* is taken as it lands from the gas, with no full bond from its Si to the slab. A form with one may be much lower, and may be the one in which it lands on another face.", "Past the top further bonds part, to give SiBr2* + Br* + Cl*, so the path doesn't end at the equation's products, and any backward rate follows only from detailed balance.", "In RPBE the reactant lies above the free molecule at this structure, so that method's rates here mean little."], "run_times": ["a search for a fragment's poses with the learned potential PET-MAD (53 atoms): 631 s on 16 vCPUs (Intel Xeon).", "a search for a step's saddles with the learned potential PET-MAD (53 atoms): 2,185 s on 16 vCPUs (AMD EPYC).", "rev-vdW-DF2 search for a saddle and its ends in our DFT code, with the learned potential PET-MAD choosing the steps, 2 runs (53 atoms): 166 to 3,195 s each on 16 vCPUs (AMD EPYC, Intel Xeon).", "rev-vdW-DF2 relaxation of a slab in our DFT code (48 atoms): 69 s on 16 vCPUs (Intel Xeon).", "rev-vdW-DF2 single point on a slab in our DFT code, with a search for lower electronic states, 3 runs (48 to 53 atoms): 46 to 432 s each on 16 vCPUs (AMD EPYC, Intel Xeon).", "r²SCAN+rVV10 single point on a slab in our DFT code, with a search for lower electronic states, 2 runs (48 to 53 atoms): 94 to 128 s each on 16 vCPUs (AMD EPYC).", "optB88-vdW single point on a slab in our DFT code, with a search for lower electronic states, 2 runs (48 to 53 atoms): 38 to 55 s each on 16 vCPUs (AMD EPYC, Intel Xeon).", "RPBE single point on a slab in our DFT code, with a search for lower electronic states, 2 runs (48 to 53 atoms): 33 to 63 s each on 16 vCPUs (AMD EPYC, Intel Xeon).", "searches for saddles and their ends with a learned potential, and not DFT (53 atoms): 33 s on one shared H100.", "rev-vdW-DF2 force constants of an adsorbate by finite differences in our DFT code (53 atoms): 986 s on 16 vCPUs (Intel Xeon)."]}